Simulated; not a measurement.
{"formula": "Sc6TeO12", "space_group": "R-3", "property": "point defect", "of": {"defect": "Mg on Sc's site"}, "method": {"name": "r²SCAN supercell at one k-point, searched from several starting structures in PBEsol, corrected for its size, and set against HSE06's band edges", "program": "VASP 6.6.1, with our DFT code for the band edges and the permittivity, and pydefect 0.10.1 for the correction", "known_error": "Twenty-four acceptors' levels were 0.26 eV from measured ones on average, and mostly too deep, and localised holes were up to 0.8 eV too deep; formation energies were 0.5 eV off for Schottky and Frenkel pairs, nearly all in halides, and a like calculation of neutral oxygen vacancies was 0.8 eV off."}, "notes": ["Charges from +3 to −1 were calculated, in a supercell of 114 atoms whose images lie 11.1 Å apart. There, at one mean-value k-point, away from Γ, VASP relaxed 16 defect structures with PBEsol, and then, with r²SCAN, the best at each charge that the defect held. A relaxation stops, often at its first step in the second functional, once it is predicted to gain under 4 meV more in the first or 8 meV in the second, and that gain is counted. One that runs out of steps may have up to 50 meV left. The size correction (after Kumagai and Oba) uses a static permittivity of 17.1 to 18.2 by axis.", "The remaining notes are on the crystal's structure and ground state.", "The gap in r²SCAN is typically 20 to 30% too narrow, by our tests."], "caution": "Some of these results are doubtful; see the notes after them.", "values": {"host_band_gap_eV": 5.4, "stable_charges": [1, 0, -1], "further_charges_may_be_stable": true, "transition_levels": [{"charges": "+1/0", "above_valence_band_eV": null, "below_conduction_band_eV": null}, {"charges": "0/-1", "above_valence_band_eV": 1.18, "below_conduction_band_eV": 4.22, "kind": "hole localised at the defect"}], "formation_energy_with_fermi_level_at_valence_band_top_eV": {"+1": 0.8, "0": 1.77, "-1": 2.95}, "formation_energy_with_fermi_level_in_mid_gap_eV": 0.25, "growth_for_these_energies": {"favours_the_defect": "most", "chemical_potentials_from_elements_at_0_K_eV": {"Mg": -4.88, "Sc": -7.99}, "in_equilibrium_with": ["O₂ gas at 1000 K and 1 bar", "solid Sc₂O₃ from the Materials Project", "solid Mg₃TeO₆ from the Materials Project"]}, "unpaired_electrons": {"+1": 0, "0": 1, "-1": 0}, "capture_of_a_carrier": {"charge_before": 0, "captures": "electron", "zero_phonon_line_eV": 4.23, "relaxation_energy_eV": 1.18, "mean_phonon_energy_meV": 60, "huang_rhys_factor": 19.8, "classical_barrier_to_nonradiative_capture_eV": 1.95, "emission_peak_if_radiative_eV": 3.04, "emission_width_at_300_K_eV": 0.69}}, "structure": {"cell": {"a": 9.253, "c": 8.734}, "sites": [["Sc", "18f", 0.0342, 0.2491, 0.64], ["Te", "3a", 0, 0, 0], ["O", "18f", 0.0252, 0.2182, 0.3959], ["O", "18f", 0.0286, 0.1881, 0.8821]], "relaxed_in": "r²SCAN", "starting_structure": "a calculated one from the Materials Cloud three-dimensional crystals database, as copied in the data set Massive Atomic Diversity"}, "ground_state": {"method": "r²SCAN", "program": "our DFT code", "energy_above_hull_meV_per_atom": 0, "magnetic_order": "none"}, "notes_on_the_results": {"notes": ["Aligned by the mean electrostatic potential, HSE06's valence-band top lies 0.71 eV below r²SCAN's, and its conduction-band bottom 0.44 eV above r²SCAN's, whose gap is 4.26 eV with the supercell's settings. These values leave out spin–orbit coupling, which hardly changes the ground state's gap. Unless it is said below, a deep level stays put while those edges move, so its depth changes by that edge's shift.", "The level (+1/0) isn't settled, since if the localised hole comes out too deep, it comes out too near the valence band. The crossing (+1/−1) doesn't depend on that, and lies 1.07 eV above the valence-band top. At the level (0/−1) the hole is localised on a single O (one with 1 Mg and 3 Sc neighbours). Its energy is taken from the orbital that it empties, in the distorted cell with that orbital filled, since r²SCAN would spread it out, and moves with the valence-band top from r²SCAN to HSE06. It isn't clear whether one of its orbitals shifts with a band edge from r²SCAN to HSE06, which leaves its level (+2/+1) unsettled.", "At a charge of −1, it has 6 O at 2.01 to 2.27 Å, where Sc had 6 O at 2.04 to 2.22 Å. At a charge of +1, it has 5 O at 1.93 to 2.26 Å, where Sc had 6 O at 2.04 to 2.22 Å (of which 1 O is now 2.40 Å away), and lies 0.3 Å off the site, and one O atom has moved 0.8 Å off its site, and two O have formed a bond of 1.52 Å. At a charge of +2, with one unpaired electron and 47% of the atoms' spin on four O, it has 5 O at 1.94 to 2.23 Å, where Sc had 6 O at 2.04 to 2.22 Å (of which 1 O is now 2.50 Å away), and lies 0.3 Å off the site, and one O atom has moved 0.9 Å off its site, and two O have formed a bond of 1.46 Å. At a charge of 0 the defect has the localised hole. 64% of its orbital is on one O, with 19% in all on two more O nearby. The first O's 3 bonds to Sc, of 2.01 to 2.06 Å, lengthen by between 0.07 and 0.17 Å, and its bond to Mg, of 2.20 Å, lengthens by 0.23 Å.", "At a charge of 0 the defect can capture an electron from the conduction-band bottom, which frees 4.23 eV. The atoms then move, by 2.2 amu^½ Å in mass-weighted distance, and give 1.18 eV to phonons, so the emission peaks at 3.04 eV. Of that relaxation, 0.30 eV is the correction for the cell's size, mostly for the ions' polarisation beyond it. The motion and its forces are only those within the cell. By the forces that set off that motion, the phonons' mean energy is 60 meV, and so the Huang–Rhys factor is 20. That makes the band 0.63 eV wide at half its height in the cold, and 0.69 eV at 300 K. The two states' parabolas cross 2.0 eV up, which is the classical barrier to capture without light. Any error in HSE06's gap passes into these energies. Stiff modes rule the phonons' mean energy, so the Huang–Rhys factor is a lower bound. The electron is taken from its band's edge, though by this method it first traps itself in this crystal, by 1.17 eV, which would lower the zero-phonon line by as much. In our tests in GaN, this method's emission peaks were 0.15 to 0.9 eV too low.", "At a charge of +2 the last hole lies on the host, is repelled by the defect, and is bound by less than the valence-band top moves from r²SCAN to HSE06, so that charge isn't counted. By this method a hole also traps itself in the perfect crystal, by 0.67 eV, so no more than the rest of its depth binds it to the defect. Whether a charge more positive than +1 is stable isn't known, since that turns on an energy that this method can't give.", "These numbers aren't settled, and are only for information. With the Fermi level at the valence-band top, the formation energy came out at 1.25 eV at a charge of +3 and 0.22 eV at +2. Counted from the valence-band top, the runs put the level (+2/+1) at 0.58 eV and the level (+1/0) at 0.97 eV.", "O₂ is taken as no richer than at 1000 K and 1 bar, and all else is at 0 K. With the Fermi level less than 2.46 eV below the conduction-band bottom its energy is below zero, so it would form until it had pushed the Fermi level back.", "The charge 0 is stable by only 0.11 eV, which is within this method's error, so it may not be stable at all. This Mg has no valence electron left to give once the defect's charge is −1, so at +1 the further holes are on the host's atoms. Only the nearest neighbours are listed, so longer bonds may be left out. HSE06 often makes so wide a gap too narrow, by a few tenths of an eV or, in the widest, by over 2 eV, so levels may lie further from one edge or both than is given, and one just inside the true gap may be missed. The edges' error also passes into the formation energies of charged states, and of those with a shallow or localised carrier."]}, "run_times": {"this_property": ["Our DFT code, HSE06 single point with band energies (19 atoms, 3×3×3 k-mesh, bands at 5 k-points): 76 s on 16 vCPUs (AMD EPYC).", "Our DFT code, r²SCAN single point with band energies (19 atoms, 100 k-points, bands at 4 k-points): 11 s on 4 vCPUs (AMD EPYC).", "Our DFT code, r²SCAN DFPT Γ-point phonons, permittivity and Born charges with their ground state (19 atoms, 54 k-points, further k-points of its own for the field's response): 33 s on 16 vCPUs (AMD EPYC).", "pydefect, finite-size charge corrections, 27 runs: 2 to 4 s each on 4 vCPUs, summing to 62 s.", "Its runs, timed or not, include those on the perfect crystal, and any on an element, but not those behind its hull of competing phases."]}}